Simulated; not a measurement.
{"formula": "Y3ZnAl3Ge2", "space_group": "P-62m", "property": "electric field gradients and quadrupole couplings", "method": {"name": "r²SCAN", "program": "dft", "known_error": "In our tests on 74 crystals, 83 quadrupole couplings of various elements lay typically 10% from the measured ones, and within 25% four times in five, though small ones can be far off."}, "notes": ["The gradients are for atoms at rest. Vzz is the tensor's principal value of largest size. A coupling is the size of eQVzz/h, for the isotope's tabulated quadrupole moment Q (Stone, IAEA, INDC(NDS)-0833, 2021)."], "caution": "Some of these results are doubtful; see the notes after them.", "values": {"sites": {"Y": {"Vzz_1e21_V_per_m2": 2.93, "asymmetry": 0.12}, "Zn": {"Vzz_1e21_V_per_m2": -1.91, "asymmetry": 0.0, "isotope": "67Zn", "quadrupole_coupling_size_MHz": 5.64, "highest_NQR_line_MHz": 1.69}, "Al": {"Vzz_1e21_V_per_m2": 0.7, "asymmetry": 0.32, "Vzz_axis": "at right angles to c", "isotope": "27Al", "quadrupole_coupling_size_MHz": 2.47, "highest_NQR_line_MHz": 0.726}, "Ge": {"Vzz_1e21_V_per_m2": -8.91, "asymmetry": 0.0, "isotope": "73Ge", "quadrupole_coupling_size_MHz": 42.2, "highest_NQR_line_MHz": 7.03}}}, "structure": {"cell": {"a": 7.063, "c": 4.161}, "sites": [["Y", "3f", 0.4013, 0, 0], ["Zn", "1a", 0, 0, 0], ["Al", "3g", 0.762, 0, 0.5], ["Ge", "2d", "1/3", "2/3", 0.5]], "relaxed_in": "r²SCAN", "starting_structure": "a calculated one from the Alexandria database"}, "ground_state": {"method": "r²SCAN", "program": "dft", "energy_above_hull_meV_per_atom": 7, "magnetic_order": "none"}, "notes_on_the_results": {"notes": ["By Löwdin's projections, Al's p orbital along the axis of Vzz holds 0.73 electrons, and the two across it 0.83 each on average. These counts move charge from anions to cations, so they compare only between sites with like neighbours, and to about 0.03 electron. In our tests an imbalance of under 0.2 electron followed the gradient poorly.", "At Y, Zn and Ge, a coarser mesh of k-points may change the gradient by up to a quarter, or by 0.04 × 10²¹ V/m² where it is small."]}, "run_times": {"this_property": ["r²SCAN single point with electric field gradients (9 atoms, 2,880 k-points): 23 s on 16 vCPUs (AMD EPYC).", "r²SCAN single point with electric field gradients (9 atoms, 1,215 k-points): 27 s on 4 vCPUs (AMD EPYC).", "r²SCAN single point (9 atoms, 588 k-points): 27 s on 4 vCPUs (AMD EPYC).", "Together these used 9.7 vCPU-minutes."]}}